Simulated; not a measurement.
{"formula": "Sr(N3)F", "space_group": "P2_1/m", "property": "band gap", "method": {"name": "HSE06, without phonons or spin–orbit coupling, but for the values that name the coupling", "program": "dft"}, "notes": ["HSE06's band edges were sought on its k-mesh, at points where the ground state's bands lie at or near their edges, and where its own levels pointed to a narrower gap. So a place that symmetry doesn't fix is usually taken from those bands, and is only rough.", "Coordinates of k are in the reciprocal axes of the conventional cell.", "The remaining notes are on the crystal's structure and ground state.", "r²SCAN makes azides too stable beside N₂. So an azide can seem stable though the real one would release energy by giving off N₂."], "values": {"band_gap_eV": 5.7, "gap_type": "indirect", "valence_top_at": "zone-boundary point k = (0.5, 0, −0.5)", "conduction_bottom_at": "near k = (0, 0.3, 0.49)", "least_direct_gap_eV": 5.98, "least_direct_gap_at": "zone-boundary point k = (0.5, 0, 0)", "band_gap_with_spin_orbit_eV": 5.7}, "structure": {"cell": {"a": 5.57, "b": 3.91, "c": 6.723, "beta": 100.08}, "sites": [["Sr", "2e", 0.1685, 0.25, 0.3075], ["N", "2e", 0.1414, 0.25, 0.8831], ["N", "2e", 0.3373, 0.25, 0.8403], ["N", "2e", 0.5307, 0.25, 0.7966], ["F", "2e", 0.8076, 0.25, 0.4714]], "relaxed_in": "r²SCAN", "starting_structure": "a calculated one from the Alexandria database"}, "ground_state": {"method": "r²SCAN", "program": "dft", "energy_above_hull_meV_per_atom": 77, "band_gap_eV": 4.83, "magnetic_order": "none"}, "notes_on_the_results": {"notes": ["Spin–orbit coupling doesn't change the gap in r²SCAN on this structure, and so is taken not to change HSE06's."], "on_the_method": {"known_error": "In our tests on ten ionic halides to which it gave 4 to 6 eV, HSE06 was 1.1 to 2.6 eV narrower than the measured band gap."}}, "run_times": {"this_property": ["HSE06 single point with band energies (10 atoms, 50 k-points, bands at 11 k-points): 11 s on 16 vCPUs (AMD EPYC).", "r²SCAN+SOC single point with band energies (10 atoms, 60 k-points, with a search for the band edges over many further k-points): 6 s on 16 vCPUs (AMD EPYC).", "Together these used 4.5 vCPU-minutes.", "Of these, the runs added for a study of the band edges with spin–orbit coupling (methods run: r²SCAN+SOC) used 96 vCPU-seconds.", "A calculation may also rest on runs that weren't added for it."]}}